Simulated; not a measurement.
{"formula": "LiZn(CO3)(OH)", "space_group": "Pmn2_1", "property": "point defect", "of": {"defect": "Li on Zn's site"}, "method": {"name": "HSE06 supercell at one k-point, with the atoms held where r²SCAN left them after a search in PBEsol, and corrected for its size", "program": "VASP 6.6.1, with our DFT code for the band gap and the permittivities, and pydefect 0.10.1 for the correction", "known_error": "This sort of defect wasn't checked systematically, but donors' levels deeper than 0.1 eV were 0.3 eV from measured ones on average, and anion vacancies' 0.5 eV; it binds localised holes less deeply than our study in r²SCAN, by up to 2 eV in the widest gaps."}, "notes": ["Charges from +1 to −1 were calculated, in a supercell of 96 atoms whose images lie 10.6 Å apart. There, at one mean-value k-point, away from Γ, VASP relaxed eight defect structures with PBEsol, and then, with r²SCAN, the best at each charge that the defect held. A relaxation stops, often at its first step in the second functional, once it is predicted to gain under 4 meV more in the first or 8 meV in the second, and that gain is counted. One that runs out of steps may have up to 50 meV left. The size correction (after Kumagai and Oba) uses a static permittivity of 4.6 to 7.7 by axis.", "Only the nearest neighbours are listed, so longer bonds may be left out.", "The remaining notes are on the crystal's structure and ground state.", "The gap in r²SCAN is typically 20 to 30% too narrow, by our tests."], "caution": "Some of these results are doubtful; see the notes after them.", "values": {"host_band_gap_eV": 5.92, "stable_charges": [0, -1], "further_charges_may_be_stable": true, "transition_levels": [{"charges": "0/-1", "above_valence_band_eV": 0.99, "below_conduction_band_eV": 4.94}]}, "structure": {"cell": {"a": 3.305, "b": 5.292, "c": 9.531}, "sites": [["Li", "2a", 0, 0.1668, 0], ["Zn", "2a", 0, 0.4295, 0.338], ["H", "2a", 0, 0.6283, 0.029], ["C", "2a", 0, 0.9413, 0.2715], ["O", "2a", 0, 0.1485, 0.1996], ["O", "2a", 0, 0.5258, 0.9436], ["O", "2a", 0, 0.728, 0.2079], ["O", "2a", 0, 0.9549, 0.4061]], "relaxed_in": "r²SCAN", "starting_structure": "a calculated one from the Open Quantum Materials Database"}, "ground_state": {"method": "r²SCAN", "program": "our DFT code", "energy_above_hull_meV_per_atom": 0, "magnetic_order": "none"}, "notes_on_the_results": {"notes": ["VASP then ran HSE06 on two of the defect's structures and on the perfect cell, with the atoms held. Those are the states that were stable in r²SCAN or might become so, and the hybrid hasn't tested any other charge. The valence-band top is the perfect cell's highest level, moved by r²SCAN's step from its k-point to the true top, and the gap of 5.9 eV is HSE06's by our DFT code.", "As the Fermi level rises through the gap, the defect's charge goes from 0 to −1. (0/−1) lies 0.99 eV above the valence-band top and 4.94 eV below the conduction-band bottom. No positive state was found to be stable in the gap (but no starting structure put a second hole into the first one's distortion).", "Counting from the valence-band top, the study from r²SCAN's energies, in the same gap, has (0/−1) at 2.16 eV. That study's energy at a charge of 0 isn't plain r²SCAN's, whose self-interaction tends to spread a carrier. The trapped hole's energy is taken from its orbital, as calculated in the same structure without that carrier.", "At a charge of −1, it has 4 O at 1.94 to 2.00 Å, where Zn had 4 O at 1.95 to 2.01 Å. At a charge of 0, with one unpaired electron and 56% of the atoms' spin on one O, it has 4 O at 1.90 to 2.10 Å, where Zn had 4 O at 1.95 to 2.01 Å.", "With self-interaction taken out, the study in r²SCAN traps a hole 2.16 eV from the valence-band top, at a charge of 0. Methods can differ by half an eV or more on such a carrier, even on one structure.", "HSE06 often makes so wide a gap too narrow, by a few tenths of an eV or, in the widest, by over 2 eV, so levels may lie further from one edge or both than is given, and one just inside the true gap may be missed."]}, "run_times": {"this_property": ["Our DFT code, r²SCAN single point (16 atoms, 60 k-points): 9 s on 4 vCPUs (Intel Xeon).", "Our DFT code, HSE06 single point with band energies (16 atoms, 30 k-points, bands at 3 k-points): 36 s on 16 vCPUs (AMD EPYC).", "Our DFT code, r²SCAN single point with band energies (16 atoms, 150 k-points, bands at 4 k-points): 14 s on 4 vCPUs (Intel Xeon).", "Our DFT code, r²SCAN DFPT Γ-point phonons, permittivity and Born charges with their ground state (16 atoms, 60 k-points, further k-points of its own for the field's response): 35 s on 16 vCPUs (AMD EPYC).", "pydefect, finite-size charge corrections, 18 runs: 2 to 5 s each on 4 vCPUs, summing to 51 s.", "Its runs, timed or not, include those on the perfect crystal, and the semilocal search for the defect's structures."]}}